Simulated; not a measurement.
{"formula": "CaGe2O5", "space_group": "C2/c", "property": "doping limits", "method": {"name": "r²SCAN supercells of the charged native defects, at one k-point, corrected for their size, and set against HSE06's band edges", "program": "VASP 6.6.1, with our DFT code for the band edges and the permittivity, and pydefect 0.10.1 for the correction", "known_error": "Where two crystals' limits differed by 0.75 eV or more, the one with the lower value had reached the higher measured carrier density in 26 of 26 p-type pairs, mostly against three oxides, and 36 of 47 n-type ones, and in wide gaps the limits can be too hopeful by 0.7 eV or more."}, "notes": ["The limits are from vacancies of Ca, Ge and O; the vacancy of a whole GeO₄ ion; interstitial Ca, Ge and O; the antisites O on Ca, O on Ge, Ca on O, Ge on O, Ge on Ca and Ca on Ge. Net charges are in brackets, with any spin. With its electrons paired, each is taken at its usual charges, or, if it has none, at growing charges of both signs, up to one that is too great for it, and beyond 4 only as far as its ions' full charges lead. Unpaired electrons are tried where one of those states has a level for them. A listed state needn't be the defect's stable one anywhere in the gap, and at a high charge may include carriers that the host traps beside it. No molecular ion was calculated as an interstitial. The supercell has 80 atoms, and its images lie 9.8 Å apart. There, at one mean-value k-point, away from Γ, VASP relaxed 113 defect structures with PBEsol, and then, with r²SCAN, each defect's best at each charge that it held. A relaxation stops, often at its first step in the second functional, once it is predicted to gain under 4 meV more in the first or 8 meV in the second, and that gain is counted. One that runs out of steps may have up to 50 meV left. The size correction (after Kumagai and Oba) uses a static permittivity of 10.7 to 12.2 by axis.", "A limit is the Fermi level at which the first of these native defects costs nothing, and says nothing of whether a dopant dissolves or is shallow.", "The remaining notes are on the crystal's structure and ground state.", "A measured crystal that otherwise matches it is reported with a distortion to a lower symmetry, which the calculated one lacks.", "The gap in r²SCAN is typically 20 to 30% too narrow, by our tests."], "caution": "Some of these results are doubtful; see the notes after them.", "structure": {"cell": {"a": 6.558, "b": 8.786, "c": 6.887, "beta": 113.21}, "sites": [["Ca", "4e", 0, 0.3291, 0.25], ["Ge", "4a", 0, 0, 0], ["Ge", "4e", 0, 0.685, 0.25], ["O", "4e", 0, 0.0689, 0.25], ["O", "8f", 0.1055, 0.202, 0.6017], ["O", "8f", 0.1934, 0.44, 0.9267]], "relaxed_in": "r²SCAN", "starting_structure": "a calculated one from the Materials Project"}, "values": {"host_band_gap_eV": 4.63, "p_type_limit_above_valence_band_eV": null, "n_type_limit_below_conduction_band_eV": 0.23, "growth_for_these_limits": "the best for each doping"}, "ground_state": {"method": "r²SCAN", "program": "our DFT code", "energy_above_hull_meV_per_atom": 0, "magnetic_order": "none"}, "notes_on_the_results": {"notes": ["Aligned by the mean electrostatic potential, HSE06's valence-band top lies 0.84 eV below r²SCAN's, and its conduction-band bottom 0.33 eV above r²SCAN's, whose gap is 3.46 eV with the supercell's settings. The chemical potentials are bounded by the crystal's competing phases, calculated in our DFT code with r²SCAN at 0 K, and by O₂ at 1000 K and 1 bar, with free energies from CODATA and the NIST-JANAF tables. Any lower form of its own formula is ignored.", "p-type limit: not settled, since a calculation gave no energy for interstitial Ge (4+), which might pin first. The structures that did settle put it at 1.15 eV or more, counted from the valence-band top into the gap. With the Fermi level at that value, the O vacancy (2+) costs nothing. This is with chemical potentials, counted from the elements at 0 K, of −5.99 eV for Ca, −3.39 eV for Ge and −1.10 eV for O, in equilibrium with O₂ gas at 1000 K and 1 bar and solid CaGeO₃ from the Materials Project.", "In that growth, with the Fermi level at the valence-band top, the formation energies, in the order in which the donors would pin it, are −2.30 eV for the O vacancy (2+), −3.74 eV for the GeO₄ vacancy (4+), −1.65 eV for Ca on O (4+), −0.72 eV for the GeO₄ vacancy (3+, spin 1/2), −0.33 eV for Ge on Ca (2+), −0.30 eV for Ge on O (4+), 1.07 eV for Ge on O (6+), 1.24 eV for Ge on O (5+, spin 1/2), 0.62 eV for interstitial Ca (2+), 0.99 eV for interstitial Ge (3+, spin 1/2), 1.37 eV for Ca on O (3+, spin 1/2), 0.68 eV for the O vacancy (+, spin 1/2), 2.27 eV for Ge on O (3+, spin 1/2), 4.04 eV for O on Ge (4+), 3.65 eV for O on Ge (3+, spin 1/2), 2.53 eV for interstitial Ge (2+), 1.62 eV for Ge on Ca (+, spin 1/2), 3.29 eV for Ca on O (2+), 3.63 eV for Ge on O (2+), 4.82 eV for O on Ge (2+) and 5.56 eV for O on Ge (+, spin 1/2). Where a defect costs more at a greater charge, by these energies it never takes that charge with the Fermi level in the gap. For a lower form of Ge on O (2+) and a lower form of Ge on O (6+) there is only a rough estimate from PBEsol, by which each would pin the Fermi level later. Around the O vacancy (2+), its 2 nearest Ge (at first 1.82 Å away) move about 0.3 Å outwards.", "n-type limit: 0.23 eV, counted from the conduction-band bottom into the gap. With the Fermi level there, the Ca vacancy (2−) costs nothing. This is in the growth that favours n-type doping most, with chemical potentials, counted from the elements at 0 K, of −4.30 eV for Ca, 0.00 eV for Ge and −2.79 eV for O, in equilibrium with elemental Ge and solid CaGeO₃ from the Materials Project.", "In that growth, with the Fermi level at the conduction-band bottom, the formation energies, in the order in which the acceptors would pin it, are −0.47 eV for the Ca vacancy (2−), 1.13 eV for O on Ca (4−), 0.57 eV for Ca on Ge (2−), 1.41 eV for the Ge vacancy (4−), 0.71 eV for interstitial O (2−), 2.77 eV for the Ge vacancy (3−, spin 1/2), 5.60 eV for O on Ge (6−), 2.88 eV for O on Ca (3−, spin 1/2), 5.85 eV for O on Ge (5−, spin 1/2), 5.91 eV for Ge on O (4−), 6.21 eV for O on Ge (4−), 5.37 eV for Ge on O (3−, spin 1/2), 3.77 eV for Ge on O (2−), 4.36 eV for O on Ca (2−), 6.81 eV for O on Ge (3−, spin 1/2), 2.56 eV for the Ca vacancy (−, spin 1/2), 2.82 eV for interstitial O (−, spin 1/2), 3.55 eV for Ca on Ge (−, spin 1/2), 8.29 eV for O on Ge (2−), 4.43 eV for Ge on O (−, spin 1/2), 5.82 eV for O on Ca (−, spin 1/2) and 9.88 eV for O on Ge (−, spin 1/2). Where a defect costs more at a greater charge, by these energies it never takes that charge with the Fermi level in the gap. Around the Ca vacancy (2−), its 7 nearest O (at first 2.29 to 2.50 Å away) move by up to 0.2 Å outwards.", "HSE06 often falls short in a gap this wide. DD-RSH-CAM, a hybrid whose exact exchange follows the crystal's screening in r²SCAN, puts the band edges 6.4 eV apart, by our DFT code and without spin–orbit coupling. In oxides that is often 0.5 eV or more too wide. With its edges in place of HSE06's, the same defects would give an n-type limit of 0.73 eV. In our tests on four oxides and nitrides, published n-type limits lay within about 0.2 eV of DD-RSH-CAM's, and three p-type ones between the two hybrids'.", "O on Ca (2+) and O on Ca (+) are left out, since each doesn't hold that charge here, and takes electrons from the valence band or from distant atoms. Ca on O (2−) and Ca on O (−) are left out, since each doesn't hold that charge here, and gives electrons to the conduction band or to distant atoms. Whether a defect holds a charge was tested only in PBEsol or r²SCAN, so a state that is left out might be held with the Fermi level between r²SCAN's band edge and HSE06's. The n-type limit lies beyond r²SCAN's own band edge, so such a state could pin the Fermi level sooner. One of the runs for O on Ca (2−) gave no usable energy, so a cheaper form may have been missed.", "Another form of this crystal is 2 meV per atom lower, so this one may be unstable to a distortion that this supercell can't hold."]}, "run_times": {"this_property": ["Our DFT code, r²SCAN single point (16 atoms, 48 k-points): 11 s on 4 vCPUs (Intel Xeon).", "Our DFT code, HSE06 single point with band energies (16 atoms, 30 k-points, bands at 1 k-point): 35 s on 16 vCPUs (Intel Xeon).", "Our DFT code, r²SCAN single point with band energies (16 atoms, 135 k-points, bands at 4 k-points): 22 s on 4 vCPUs (Intel Xeon).", "Our DFT code, r²SCAN DFPT Γ-point phonons, permittivity and Born charges with their ground state (16 atoms, 48 k-points, further k-points of its own for the field's response): 35 s on 16 vCPUs (AMD EPYC).", "pydefect, finite-size charge corrections, 154 runs: 1 to 5 s each on 4 vCPUs, summing to 6.0 min.", "Our DFT code, r²SCAN DFPT permittivity and Born charges with their ground state (16 atoms, 48 k-points, further k-points of its own for the field's response): 16 s on 16 vCPUs (AMD EPYC).", "Our DFT code, RPA@r²SCAN dielectric matrix at one q-point with its ground state (16 atoms, 3 k-points, 761 empty bands, 150 eV screening cutoff): 12 s on 16 vCPUs (Intel Xeon).", "Our DFT code, DD-RSH-CAM single point (16 atoms, 30 k-points): 35 s on 16 vCPUs (Intel Xeon).", "Our DFT code, DD-RSH-CAM's screened stand-in single point with band energies (16 atoms, 30 k-points, bands at 1 k-point): 47 s on 16 vCPUs (Intel Xeon).", "Its runs, timed or not, include those on the perfect crystal, and any on an element, but not those behind its hull of competing phases."]}}